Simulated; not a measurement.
{"formula": "CeOs2Si2", "space_group": "I4/mmm", "property": "Mössbauer parameters", "of": {"nucleus": "189Os"}, "method": {"name": "r²SCAN", "program": "dft", "known_error": "These runs use the DFT code's usual PAW data, as the ground state did."}, "notes": ["The parameters are for atoms at rest. Velocities are for the γ ray of 36.2 keV. The coupling is eQVzz, for the ground level's tabulated quadrupole moment Q of +860 mb (Stone, IAEA, INDC(NDS)-0833, 2021).", "The hyperfine field rests on the calculated magnetic order, leaves out its orbital and dipolar parts, which can be as large, and isn't given as a value. It has hardly been tested at this nucleus, and may be several times off.", "The isomer shift is against a source of ¹⁸⁹Ir, from the density at the nucleus by a straight line that is fitted to the measured shifts of 5 sites. So few sites, none of them in an alloy, make the known error itself unsure, and three of them are complex ions, which we calculated in salts of our own choice. We haven't compared this nucleus's calculated couplings with measured ones.", "Spin–orbit coupling is left out, which can move the gradients at and beside Ce and Os. In our tests it moved some heavy elements' by next to nothing, and Bi's in Bi₂Se₃ by over half.", "The gradients are those of the magnetic state, whose order, uneven filling of the orbitals or slight distortion can give a site a gradient or an asymmetry that the structure's symmetry forbids.", "The remaining notes are on the crystal's structure and ground state.", "r²SCAN leaves the 4f electron of trivalent Ce at the Fermi level, which can make an insulator a metal. A partly filled 4f shell has several states in r²SCAN, and a calculation can end in one that is up to 0.1 eV per atom above the lowest.", "r²SCAN can give a metal moments that are too large, or that the real one lacks, and can choose the wrong order."], "values": {"sites": {"Os": {"isomer_shift_mm_per_s": 0.06, "quadrupole_coupling_mm_per_s": 11.04, "Vzz_1e21_V_per_m2": 15.5, "asymmetry": 0, "Vzz_axis": "along c", "contact_hyperfine_field_T": null}}}, "structure": {"cell": {"a": 4.204, "c": 9.755}, "sites": [["Ce", "2a", 0, 0, 0], ["Os", "4d", 0, 0.5, 0.25], ["Si", "4e", 0, 0, 0.367]], "relaxed_in": "r²SCAN", "starting_structure": "a calculated one from the Materials Project"}, "ground_state": {"method": "r²SCAN", "program": "dft", "energy_above_hull_meV_per_atom": 0, "magnetic_order": "ferromagnetic"}, "notes_on_the_results": {"notes": ["At Os the calculation gives a contact hyperfine field of −0.5 T, counted as positive along the crystal's net spin moment.", "By Löwdin's projections in the DFT code, Os's d orbitals hold 7.22 electrons, and dxy + dx²−y² − (dxz + dyz)/2 − dz² is −0.16, with z along the axis of Vzz. These counts move charge from anions to cations, so they compare only between sites with like neighbours, and to about 0.03 electron. A positive imbalance makes Vzz more positive, but uneven p orbitals, which aren't counted, often outweigh it."]}, "run_times": {"this_property": ["r²SCAN single point with electric field gradients (5 atoms, 4,800 k-points, spin-polarised): 1.7 min on 4 vCPUs (Intel Xeon).", "r²SCAN single point with electric field gradients on a coarser k-mesh as a check (5 atoms, 2,025 k-points, spin-polarised): 96 s on 4 vCPUs (Intel Xeon).", "r²SCAN single point (5 atoms, 1,152 k-points, spin-polarised): 82 s on 4 vCPUs (AMD EPYC).", "Together these used 19 vCPU-minutes."]}}